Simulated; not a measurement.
{"step": "SiH4* → SiH3* + H*", "covered_by": "F*, 14 in the cell, or 13.6 a nm²", "face": "Ir(111)", "about": "Part of a network of reactions for the thermal atomic layer deposition of Ir on itself. The slab was cut from the crystal at rev-vdW-DF2's lattice (a = 3.859 Å), and is 11.1 Å thick, with its lowest 67% of atoms held. In rev-vdW-DF2's tests of this slab with Cl, CO and an adatom, a finer k-mesh than the energies' moved an energy of adsorption by up to 0.02 eV (1.0%), a wider cell (where the site was the same) by 0.05 eV (2.3%), and more held layers by 0.06 eV (2.9%), where the percentages are of those energies' mean size.", "method": "Plane-wave PAW DFT in our DFT code. rev-vdW-DF2 made the structures and vibrations, from starts that learned potentials proposed, and r²SCAN+rVV10, optB88-vdW and RPBE are single points on those structures. optB88-vdW is close kin to rev-vdW-DF2, so their agreement shows little. RPBE has no dispersion, so it binds large fragments too weakly, to the slab and to each other. A star marks what is adsorbed. Energies are electronic, with no zero-point energy unless they say so. PET-MAD ran with D3 dispersion. The slab is Ir96, with its lowest 64 atoms held, in a cell of 1.03 nm² by 32.5 Å, with a dipole correction. Its k-mesh is 2×2 shifted for structures and 3×3 shifted for energies, which are extrapolated from a Gaussian smearing of 0.2 eV. Each energy had a search for lower electronic states. rev-vdW-DF2's also tested for a magnet, and the other methods have spin only where it found one. In a bond or a structure the slab's atoms are marked (s) and the layer's (l), and z is from the slab's highest atom under the layer alone. Atoms count as bonded within 1.22 times the sum of their covalent radii plus 0.1 Å, and hollows of different stacking aren't told apart. Wavenumbers are with the slab held still, so by the reduced mass the stretch of a bond to one of its atoms is too low, by up to about half where that atom is much the lighter. The layer is held still too, so the stretch of a heavy atom's bond to one of its light atoms can be several times too low. The layer's copies are spectators, and whatever the equation names is added to them. Every structure has that same count, which stay whole on the slab but are arranged anew, and its energy is taken against the layer alone, as its own search arranged it, which needn't be the lowest way. What is added can squeeze the spectators into the rest of a small cell, which can cost more than on a wide face at this coverage. Only a metal atom that is added, bare or in a complex, may bond to spectators, and not if one of its ligands is their like. Any other bond to one counts as another species, and so as another step. Whether such a layer would form, or last at a process's temperature, isn't tested here. Each reactant and product is at its lowest found, in a cell of its own with the whole layer. But SiH4* was sought by landing the free molecule, so a lower form may lie behind a barrier. A path may pass through such a form, and the values still count from the given one.", "the_layer_alone_in_rev-vdW-DF2": {"copies_by_their_bonds": {"F to 1 Ir": 14}}, "search": "The learned potential PET-MAD began 36 scans and 80 guesses with the bonds half made, and refined the lowest.", "known_errors": ["Against 15 barriers of small molecules on Ru, Rh, Ir and NiAl, derived from measurements (three are those of functionals that match molecular beams, one of them RPBE), the mean absolute error was 0.41 eV (46% of the mean size) in rev-vdW-DF2, 0.50 (55%) in r²SCAN+rVV10, 0.35 (39%) in optB88-vdW and 0.16 (18%) in RPBE. On average rev-vdW-DF2 put the 7 from the gas 0.56 eV (77%) too low, the 5 splittings on the surface 0.29 eV (31%) too low and the 3 recombinations 0.28 eV (22%) too high. In rev-vdW-DF2, 29 differences between them of over 0.2 eV (0.87 on average) were 58% off, and 86% had the right sign. So rev-vdW-DF2 missed our pass mark (0.2 eV and 25%, with differences under 50% off and 85% right in sign). RPBE met it. Trends between faces are barely tested. No measured case had a halogen, a precursor or a large ligand, or was on Mo or a silicide.", "That check is of clean faces. Among spectators only two values were checked, water's binding among O on Ru and CO's barrier to burning among O on Rh (with 0.44 of a layer, against the measured 0.5), and the mean absolute error was 0.18 eV (20% of the mean size) in rev-vdW-DF2, 0.33 (37%) in r²SCAN+rVV10, 0.18 (21%) in optB88-vdW and 0.27 (30%) in RPBE. These are too few for a pass.", "A lower arrangement may exist. A fragment that is no step's reactant has seldom had such a start.", "Of 161 random states and tops on covered faces, a search twice as long from another seed found one lower by over 0.1 eV for 29 (18%), by 1.12 eV at most, and only a higher one for 25. It found one for 1 of the 2 that had none.", "In 14 random cases with no spin in the narrower cells, VASP's r²SCAN+rVV10 gave the saddles' heights over their two ends within 0.008 eV of this program's on average (1.0% of their mean size), and 0.04 eV at worst."], "outcome": "Its barrier is unknown, which doesn't show that the step is slow. The search with the potential found no path from these reactants to these products. That may mean that the layer leaves it no room or reacts with it, or only that the search failed.", "notes": ["SiH3* has no energy on this layer, as no state was found in which both stay whole, with no bond between them that would count as another species."], "doubts": ["Some of these results are doubtful; see the notes after them."], "notes_on_the_results": {"doubts": ["In rev-vdW-DF2 1 of 3 starts of SiH4* didn't stay as they were. The lowest of those became SiH2* + 2 H*, 3.34 eV below the given state, which may be short-lived.", "On PET-MAD 8 of 56 starts of SiH4* broke up, so it may split where it reaches the slab, as most of those starts put it in a ready hole in the layer. Its state is only the lowest that stayed whole."]}, "run_times": ["a search for a fragment's layers with the learned potential PET-MAD (118 atoms): 2,085 s on 16 vCPUs (AMD EPYC).", "anneals by molecular dynamics, and relaxations with a learned potential, and not DFT (110 atoms): 94 s on one shared H100.", "relaxations with a learned potential, and not DFT (110 atoms): 1 s on one shared H100.", "rev-vdW-DF2 relaxation of a slab in our DFT code, 4 runs (110 atoms): 66 to 93 s each on 16 vCPUs (AMD EPYC).", "rev-vdW-DF2 single point on a slab in our DFT code, with a search for lower electronic states (110 atoms): 434 s on 16 vCPUs (AMD EPYC).", "a search for a fragment's poses with the learned potential PET-MAD (101 atoms): 198 s on 16 vCPUs (AMD EPYC).", "a search for a fragment's poses among spectators with the learned potential PET-MAD (115 atoms): 721 s on 16 vCPUs (AMD EPYC).", "a search for a step's saddles with the learned potential PET-MAD (115 atoms): 1,795 s on 16 vCPUs (Intel Xeon)."]}